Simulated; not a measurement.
{"formula": "HfZr2N", "space_group": "Cmc2_1", "property": "electron–phonon coupling and superconductivity", "method": {"name": "Harmonic phonons and their coupling to the electrons by linear response in PBEsol, with spin–orbit coupling, and then the isotropic Eliashberg equations, with an assumed μ* of 0.13, the conventional value (arXiv:cond-mat/9604124), which we take at the phonons' root mean square energy", "program": "dft", "known_error": "In our tests on 11 heavy superconductors it gave 0.4 to 3.4 times the measured transition temperatures, and typically 0.8 times."}, "notes": ["The mesh of phonons stands for a supercell 12 Å wide. The electrons' smearing of 0.4 eV, with which the phonons were calculated, can hide a weak charge-density wave. For the sums over the Fermi surface, the phonons and their coupling were interpolated onto a much denser mesh.", "A transition temperature of zero means that none was found down to 0.1 K.", "Our own script gets the gap at 0 K, which is Δ and not 2Δ, from the isotropic transition by Mitrović's fit, the coherence length from that gap, and the penetration depth from λ and the plasma energy, as means over directions for a crystal without defects.", "It's in PBEsol since we don't run r²SCAN's linear response with spin–orbit coupling."], "caution": "Some of these results are doubtful; see the notes after them.", "values": {"electron_phonon_coupling_lambda": 0.37, "lambda_by_the_element_that_moves": {"Hf": 0.12, "Zr": 0.2, "N": 0.05}, "three_lowest_branches_share_of_lambda_percent": 18, "most_strongly_coupled_share_of_the_zone_that_gives_half_of_lambda_percent": 36, "superconducting_temperature_K": 0.18, "superconducting_temperature_at_other_mu_star_K": {"0.10": 0.5, "0.16": 0}, "superconducting_temperature_anisotropic_K": 0.22, "superconducting_temperature_by_mcmillans_formula_K": 0.2, "superconducting_temperature_by_allen_and_dynes_formula_K": 0.21, "superconducting_gap_meV": 0.028, "london_penetration_depth_nm": 87, "coherence_length_nm": 1400, "sommerfeld_coefficient_with_phonon_enhancement_mJ_per_K2_per_mol_of_formula_units": 9.5, "states_of_both_spins_at_fermi_level_per_eV_per_atom": 0.74, "plasma_energy_eV": 2.6, "root_mean_square_fermi_speed_1e6_m_per_s": 0.25, "coupling_weighted_logarithmic_mean_phonon_energy_meV": 20, "coupling_weighted_root_mean_square_phonon_energy_meV": 28, "lambda_times_mean_square_phonon_energy_meV2": 280, "phonon_energy_below_which_half_of_lambda_lies_meV": 19, "highest_phonon_energy_meV": 67}, "structure": {"cell": {"a": 3.236, "b": 17.011, "c": 5.204}, "sites": [["Hf", "4a", 0, 0.1144, 0], ["Zr", "4a", 0, 0.2226, 0.4789], ["Zr", "4a", 0, 0.4418, -0.0003], ["N", "4a", 0, 0.3344, 0.7323]], "relaxed_in": "r²SCAN", "starting_structure": "a calculated one from the Alexandria database"}, "ground_state": {"method": "r²SCAN", "program": "dft", "energy_above_hull_meV_per_atom": 16, "magnetic_order": "none"}, "notes_on_the_results": {"notes": ["The values aren't for the structure given, but for the one to which it relaxes again in PBEsol without spin–orbit coupling, where its volume is 3.1% smaller.", "The density of states is averaged over much less than 0.1 eV, and a mean over that range differs from it.", "The anisotropic transition temperature is from equations that let the gap vary over the Fermi surface, and follow the density of states away from the Fermi level. At a quarter of that temperature, the middle 90% of the states at the Fermi level have gaps of 0.022 to 0.038 meV, a spread of 51% of their mean. With a transition under 1 K, that spread is unsure, and isn't among the values.", "With an eighth of the points on the mesh for the Fermi surface, λ comes out within 1%, and the transition within 0.1 K. The full mesh's density of states is within 3% of the converged one. The phonons' own mesh wasn't refined. The phonons were calculated directly at none of the wavevectors that would double the primitive cell, so an instability there could be missed."]}, "run_times": {"this_property": ["PBEsol single point, 2 runs (8 atoms): 5 s (60 k-points) and 31 s (630 k-points) on 4 vCPUs (Intel Xeon 6975P-C).", "PBEsol relaxation (8 atoms, 288 k-points, 5 steps): 18 s on 4 vCPUs (Intel Xeon 6975P-C).", "PBEsol+SOC DFPT electron–phonon coupling with its ground state, Boltzmann resistivity and Eliashberg equations (8 atoms, 405 k-points, 15-point q-mesh, 7,680-point fine k- and q-mesh): 3.0 h on 60 vCPUs (Intel Xeon).", "Together these used 179 vCPU-hours."]}}